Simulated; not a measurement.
{"formula": "Ba3Au4In7", "space_group": "C2/m", "property": "Bader charges", "method": {"name": "r²SCAN, with Bader's analysis of the density", "program": "our DFT code", "known_error": "In our tests on over 100 crystals, our DFT code's and VASP's mean charges of an element differed by 0.01 e in the median, and by about 0.3 e at most, in perchlorates, where our DFT code's match a calculation with all the electrons."}, "notes": ["Sites are numbered by element in the order of the structure's list, and are given only where an element's atoms differ by 0.05 e or more.", "A Bader charge is not an oxidation state: in a salt it's usually smaller, and in an alloy it also counts how the atoms share the space.", "Our own script averages the atoms' charges, and gives any maximum of the density on a bond between two like atoms of a non-metal or metalloid to those atoms.", "Electrons between the atoms, as in an electride, count as an atom's unless the density has a maximum there.", "The values leave out spin–orbit coupling."], "structure": {"cell": {"a": 17.671, "b": 4.876, "c": 10.426, "beta": 123.55}, "sites": [["Ba", "2a", 0, 0, 0], ["Ba", "4i", 0.3064, 0, 0.3007], ["Au", "4i", 0.1295, 0, 0.8557], ["Au", "4i", 0.3401, 0, 0.7128], ["In", "2c", 0, 0, 0.5], ["In", "4i", 0.1567, 0, 0.4273], ["In", "4i", 0.3265, 0, 0.9728], ["In", "4i", 0.4973, 0, 0.708]], "relaxed_in": "r²SCAN", "starting_structure": "a calculated one from the Alexandria database"}, "values": {"mean_charges_e": {"Ba": 1.25, "Au": -1.12, "In": 0.1}, "charges_of_unlike_sites_e": {"Ba1": 1.32, "Ba2": 1.22, "Au1": -1.05, "Au2": -1.18, "In1": -0.16, "In2": 0.12, "In3": 0.24, "In4": 0.07}, "mean_basin_volumes_Å3": {"Ba": 26.5, "Au": 29.5, "In": 25.2}}, "ground_state": {"method": "r²SCAN", "program": "our DFT code", "energy_above_hull_meV_per_atom": 47, "magnetic_order": "none"}, "run_times": {"this_property": ["Our DFT code, r²SCAN single point with Bader charges (14 atoms, 240 k-points): 21 s on 16 vCPUs (AMD EPYC)."]}}